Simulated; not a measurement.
{"formula": "TbSF", "space_group": "P4/nmm", "property": "point defect", "of": {"defect": "S vacancy"}, "method": {"name": "DD-RSH-CAM supercell at one k-point, with the atoms held where r²SCAN left them after a search in PBEsol, and corrected for its size", "program": "VASP 6.6.1, with our DFT code for the band gap and the permittivities, our DFT code for the step to the valence-band top, and pydefect 0.10.1 for the correction", "known_error": "Seven anion vacancies' levels were 0.2 eV from measured ones on average. Any check of this hybrid's levels against measurement, here or in the notes, used r²SCAN's step from the supercell's highest filled level to the valence-band top. None was repeated with the hybrid's own step, which is used here. That step is calculated in our DFT code, and is taken to be the same in VASP."}, "notes": ["Charges from +2 to 0 were calculated, in a supercell of 48 atoms whose images lie 10.2 Å apart. There, at one mean-value k-point, away from Γ, VASP relaxed six defect structures with PBEsol, and then, with r²SCAN, the best at each charge that the defect held. A relaxation stops, often at its first step in the second functional, once it is predicted to gain under 4 meV more in the first or 8 meV in the second, and that gain is counted. One that runs out of steps may have up to 50 meV left. The size correction (after Kumagai and Oba) uses a static permittivity of 13.9 to 15.7 by axis.", "In our tests on seven alkali halides, DD-RSH-CAM's gap was within 0.45 eV of the measured one in five, and 0.8 and 1.3 eV too wide in the two fluorides. So this gap may be too wide, and levels may lie nearer one edge or both than is given.", "The remaining notes are on the crystal's structure and ground state.", "Tb is calculated as trivalent, with its 4f electrons held in the core, so their moment and levels are left out. Its PAW file is pslibrary's, regenerated with an added f projector that was set by agreement with VASP.", "Tb's filled 4f level can really lie above the anions' bands, and narrow the gap greatly.", "The gap in r²SCAN is typically 20 to 30% too narrow, by our tests."], "caution": "Some of these results are doubtful; see the notes after them.", "values": {"host_band_gap_eV": 2.64, "stable_charges": [2, 1, 0], "further_charges_may_be_stable": true, "transition_levels": [{"charges": "+2/+1", "above_valence_band_eV": 2.37, "below_conduction_band_eV": 0.27}, {"charges": "+1/0", "above_valence_band_eV": null, "below_conduction_band_eV": null}]}, "structure": {"origin_choice": 2, "cell": {"a": 3.791, "c": 6.813}, "sites": [["Tb", "2c", 0.25, 0.25, 0.2265], ["S", "2c", 0.25, 0.25, 0.6459], ["F", "2a", 0.75, 0.25, 0]], "relaxed_in": "r²SCAN", "starting_structure": "a measured one from the Crystallography Open Database"}, "ground_state": {"method": "r²SCAN", "program": "our DFT code", "energy_above_hull_meV_per_atom": 0, "magnetic_order_without_4f_moments": "none"}, "notes_on_the_results": {"notes": ["VASP then ran DD-RSH-CAM on three of the defect's structures and on the perfect cell, with the atoms held. Those are the states that were stable in r²SCAN or might become so, and the hybrid hasn't tested any other charge. The valence-band top is the perfect cell's highest level, moved by DD-RSH-CAM's own step from its k-point to the true top, and the gap of 2.6 eV is DD-RSH-CAM's by our DFT code. The 4f electrons of Tb are held in the core, so any band edge, level or trapping that they would bring is left out. The step from the perfect cell's highest filled level to the valence-band top is 0.31 eV, by two DD-RSH-CAM runs in our DFT code on r²SCAN's structures: the perfect supercell at its one k-point, and the crystal's own cell on a k-mesh. Having only one k-point shifts that level, usually downwards through the exact exchange, and counting the step from it cancels that error. DD-RSH-CAM's share of exact exchange falls from 100% at short range to 19% at long range, which is the inverse of the crystal's electronic permittivity, and is half way between at 0.3 Å.", "As the Fermi level rises through the gap, the defect's charge goes from +2 to +1, then 0. (+2/+1) lies 2.37 eV above the valence-band top and 0.27 eV below the conduction-band bottom. (+1/0) isn't settled: at a charge of 0, a further electron may well be held like the one before it, but this method can't show by how much. It isn't known whether the defect can turn negative.", "Counting from the valence-band top, the study from r²SCAN's energies, in HSE06's gap of 2.2 eV, has (+2/+1) at 1.97 eV; (+1/0) not settled. That puts (+2/+1) 0.20 eV below HSE06's conduction-band bottom.", "At a charge of +2, its 5 nearest Tb (at first 2.82 to 2.86 Å away) move about 0.15 Å outwards, its 4 nearest F (at first 3.07 Å away) move about 0.2 Å inwards, and its 4 nearest S (at first 3.34 Å away) move about 0.15 Å inwards. At a charge of +1, with one unpaired electron and 83% of the atoms' spin on five Tb, its 5 nearest Tb (at first 2.82 to 2.86 Å away) move about 0.05 Å outwards, its 4 nearest F (at first 3.07 Å away) move about 0.1 Å inwards, and its 4 nearest S (at first 3.34 Å away) move about 0.1 Å inwards.", "These further numbers aren't settled. By DD-RSH-CAM's own states, at +2, +1 and 0, (+1/0) lies 0.26 eV inside the conduction band."]}, "run_times": {"this_property": ["Our DFT code, r²SCAN DFPT permittivity and Born charges with their ground state (6 atoms, 150 k-points, 600-point k-mesh for the field's response in a reduced basis, 1,568-point k-mesh for the sum of the electric susceptibility): 73 s on 4 vCPUs (AMD EPYC).", "Our DFT code, RPA@r²SCAN dielectric matrix at one q-point with its ground state (6 atoms, 4 k-points, 879 empty bands, 150 eV screening cutoff): 7 s on 4 vCPUs (AMD EPYC).", "Our DFT code, DD-RSH-CAM single point (6 atoms, 108 k-points): 20 s on 16 vCPUs (Intel Xeon).", "Our DFT code, r²SCAN single point (6 atoms, 100 k-points): 4 s on 4 vCPUs (AMD EPYC).", "Our DFT code, HSE06 single point (6 atoms, 108 k-points): 9 s on 16 vCPUs (AMD EPYC).", "Our DFT code, r²SCAN single point with band energies (6 atoms, 216 k-points, bands at 4 k-points): 4 s on 4 vCPUs (AMD EPYC).", "Our DFT code, r²SCAN DFPT Γ-point phonons, permittivity and Born charges with their ground state (6 atoms, 150 k-points, 600-point k-mesh for the field's response in a reduced basis, 1,568-point k-mesh for the sum of the electric susceptibility): 98 s on 4 vCPUs (AMD EPYC).", "pydefect, finite-size charge corrections, 8 runs: 2 s each on 4 vCPUs, summing to 16 s.", "Our DFT code, DD-RSH-CAM single point of the perfect supercell for the step to the valence-band top (48 atoms, 1 k-point): 48 s on 16 vCPUs (Intel Xeon).", "Our DFT code, DD-RSH-CAM single point with band edges for the step to the valence-band top (6 atoms, 196 k-points): 38 s on 16 vCPUs (Intel Xeon).", "Its runs, timed or not, include those on the perfect crystal, and the semilocal search for the defect's structures."]}}